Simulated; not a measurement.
{"formula": "Mg2NiIn2", "space_group": "I4_1/amd", "property": "orbital make-up of the electronic states", "method": {"name": "r²SCAN, with Löwdin's projections of the states", "program": "our DFT code", "known_error": "In our tests on 61 crystals, our DFT code and VASP agreed within 0.05 eV on a centre and 1 point on a share nine times in ten, but another choice of orbitals often changes a share by 10 to 60% of itself, and typically moves a centre by 0.1 eV, or by 0.3 for an early metal's d and 0.7 for a metal's p."}, "notes": ["Our DFT code projects the states on free atoms' orbitals, made orthogonal by Löwdin's method, and our own script averages over energy, so counts and shares are approximate.", "A shell's centre is the mean energy of the middle 80% of its filled states, over all its element's atoms, and its marks are the means around their 10% and 90% points. Its count includes its share of the bonds, so a formally empty shell has one too.", "Energies are from the Fermi level, and states are counted down to −12 eV, or −17 for In 5s and In 5p. A shell may have gaps between its marks, so its centre is a mean and needn't be a level. Weight in a distant band can pull a mark far out, and the centre too.", "Densities of states are of both spins, and are converged to about 5%, except beside narrow peaks and in dips. Those at the Fermi level are averaged over about 0.1 eV, so beside a steep edge they take in its tail.", "The rest of the states lies in shells that aren't named, such as most elements' outer s, or in no orbital, as between the atoms. Most metals' empty p shells aren't projected on, so their neighbours' counts and shares take in part of that weight.", "These states are calculated without spin–orbit coupling, which would split In 5p."], "structure": {"origin_choice": 2, "cell": {"a": 4.367, "c": 21.392}, "sites": [["Mg", "8e", 0, 0.25, 0.1955], ["Ni", "4a", 0, 0.75, 0.125], ["In", "8e", 0, 0.25, 0.0571]], "relaxed_in": "r²SCAN", "starting_structure": "a calculated one from the Alexandria database"}, "values": {"filled_shells": {"Ni 3d": {"electrons_per_atom": 9.1, "centre_eV": -1.66, "lower_mark_eV": -2.5, "upper_mark_eV": -0.9}, "In 5s": {"electrons_per_atom": 1.5, "centre_eV": -5.58, "lower_mark_eV": -8.1, "upper_mark_eV": -1.9}, "In 5p": {"electrons_per_atom": 2.7, "centre_eV": -2.79, "lower_mark_eV": -6.3, "upper_mark_eV": -0.5}}, "states_at_the_fermi_level_per_eV_per_atom": 0.44, "mean_states_per_eV_per_atom_in_ranges_from_the_fermi_level": {"−1.5 to 0 eV": 0.74, "−0.3 to 0 eV": 0.46, "0 to 0.3 eV": 0.41, "0 to 1.5 eV": 0.37}, "shares_at_the_fermi_level_percent": {"In 5p": 50, "Ni 3d": 22, "In 5s": 9, "the rest": 19}, "states_at_the_fermi_level_per_eV_per_atom_of_its_element": {"Ni 3d": 0.5, "In 5s": 0.099, "In 5p": 0.56}}, "ground_state": {"method": "r²SCAN", "program": "our DFT code", "energy_above_hull_meV_per_atom": 63, "magnetic_order": "none"}, "notes_on_the_results": {"notes": ["Within 1.5 eV of the Fermi level the density of states, per eV and atom and averaged over about 0.1 eV, is highest (2.11) at the lower end of that range. Within 1.5 eV of the Fermi level it is lowest (0.32) at +0.80 eV."]}, "run_times": {"this_property": ["Our DFT code, r²SCAN single point with density of states (10 atoms, 8×8×8 k-mesh, 15×15×15 k-mesh for the density of states): 18 s on 16 vCPUs (AMD EPYC)."]}}